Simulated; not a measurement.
{"title": "N₂H₄(g) → NH₂* + NH₂*, at two bonded surface atoms (bare Al and bare N) on AlN(10-10)", "sort": "dissociative adsorption", "process": "epitaxy on AlN from the vapour, or its doping, pretreatment or contamination", "equation": "N₂H₄(g) → NH₂* + NH₂*", "surface": "AlN(10-10): the unreconstructed m-plane. It is clean. The site is two bonded surface atoms (Al and N), which are bare. In the equation, * marks a group on the surface.", "molecules": ["hydrazine"], "series": [{"series": "dissociative adsorption, as the reaction changes (crystal: AlN; face: (10-10); cover of the other sites: none; at two bonded surface atoms (bare Al and bare N))", "what_changes": "the reaction", "here": "N₂H₄(g) → NH₂* + NH₂*"}, {"series": "dissociative adsorption, as the crystal changes (reaction: N₂H₄(g) → NH₂* + NH₂*; face: (10-10); cover of the other sites: none; site: two bonded surface atoms)", "what_changes": "the crystal", "here": "AlN, at two bonded surface atoms (bare Al and bare N)"}, {"series": "dissociative adsorption, as the face changes (reaction: N₂H₄(g) → NH₂* + NH₂*; crystal: AlN; cover of the other sites: none)", "what_changes": "the face", "here": "(10-10), at two bonded surface atoms (bare Al and bare N)"}, {"series": "dissociative adsorption, as the site changes (reaction: N₂H₄(g) → NH₂* + NH₂*; crystal: AlN; face: (10-10); cover of the other sites: none)", "what_changes": "the site", "here": "at two bonded surface atoms (bare Al and bare N)"}], "method": {"slab": "The slab has 6 atomic layers, and was built at the bulk's r²SCAN+rVV10 lattice constants. Its lowest two layers are held, as is the underside's ending of H. The top's reconstruction and cover were chosen, and weren't tested against others. For this record DFT relaxed all but the 48 held atoms of the slab's 112 (Al₄₈N₄₈H₁₆), in a periodic cell of 12.42 by 9.95 Å at 90° (1.23 nm²) that is 22.5 Å high.", "dft": "Plane-wave PAW DFT in our DFT code, with a cutoff of 510 eV (around which the plane waves fade out), a 2×2 mesh of k-points shifted from Γ by 0.5 and 0.5 of a step, Gaussian smearing of 0.02 eV and a dipole correction. Each gas is one molecule in a box, at the same cutoff. Structures were converged on r²SCAN+rVV10's own forces, to 0.03 eV/Å unless a doubt says otherwise, by our optimiser, in which a learned potential only chooses the next point. Each energy is then a single point with a search for lower electronic states, magnetic ones included. The values in HSE06-D3(BJ), rev-vdW-DF2 and RPBE are such single points on r²SCAN+rVV10's structures, and not those methods' own minima or saddles. RPBE has no dispersion term, so can put a state that dispersion binds, as it does a large adsorbed molecule, far too high.", "search": "Paths were searched with the potential PET-MAD (PET-MAD-S 1.6, learned from r²SCAN without spin), with D3(BJ) added. From 2 choices of reacting atoms it relaxed 319 poses with the bonds half made, tried to climb from 48 of them to saddles, and drove the bonds from 30 other starts, and found 28 paths, repeats included. The choices were of these sorts: NH₂ goes to the Al atom and NH₂ to the N atom; NH₂ goes to the N atom and NH₂ to the Al atom. 2 of the lowest paths were then tried in DFT. The record gives one that runs downhill from the gas if there is one, and otherwise the lowest, preferring those without side reactions. Each saddle has a negative curvature in DFT, and was followed down on both sides. A lower path, or another reaction altogether, may exist. Any barrier between the gas and the path's start wasn't searched for in DFT.", "zero_point_terms": "They are harmonic, from the vibrations of 12 atoms at and around the reacting bonds, with all the others held. Each is for r²SCAN+rVV10's own states, and needn't suit a method whose value is between others.", "warnings": "The optimiser's points go through the program's interface for dynamics, which can warn of a trajectory's energy whenever the search jumps to an unrelated structure. A real change of electronic state at a given structure shows against its single point, and is then listed as a doubt."}, "known_errors": ["This sort of step missed our check against measurements. Against 3 measured activation energies of hydrides' and HCl's sticking on Si(001) and Ge(001), with zero-point terms added and the lowest of our mechanisms for each, r²SCAN+rVV10 was off by 0.33 eV on average (98% of their mean size), and too low in each. On the same structures the error was 0.26 eV (77%) in HSE06-D3(BJ), 0.21 eV (62%) in rev-vdW-DF2, 0.19 eV (57%) in RPBE. An apparent activation energy of sticking is only a rough measure of the saddle's energy from the gas.", "In 94 random steps of this kind, a second search with two to four times the tries found a path more than 0.1 eV lower, or one with no barrier, in 6, where barriers averaged 1.0 eV. Six slower ones hadn't ended, and neither search can find a mechanism that wasn't among its routes.", "On our structures, mostly of non-metals, VASP's single points repeated 133 of r²SCAN+rVV10's barriers to 0.008 eV on average (1% of their mean size), and 159 reaction energies to 0.012 eV (1%). A finer k-mesh moved such values by under 0.01 eV on average (under 1%), and by 0.17 eV at most.", "Energies are electronic ones, extrapolated to no smearing, with no zero-point, thermal or entropy terms and no spin–orbit coupling. They hold for this slab and coverage, and the slab's size wasn't varied for this case."], "doubts": ["Some of these results are doubtful; see the notes after them."], "reacting_bonds": {"site_and_mechanism": "NH₂ goes to the Al atom and NH₂ to the N atom", "bonds_to_form": ["N113–Al2", "N114–N6"], "bonds_to_break": ["N113–N114"]}, "outcome": "Three saddles were found on the path.", "values": [{"quantity": "barrier", "definition": "The energy of saddle 2 less that of the path's start. It's the path's largest rise from a minimum to a later saddle.", "eV": {"r²SCAN+rVV10": 1.32, "HSE06-D3(BJ)": 1.88, "rev-vdW-DF2": 1.25, "RPBE": 1.13}, "agreement": "The slab's 3 methods with dispersion span 0.63 eV, or 48% of r²SCAN+rVV10's value.", "zero_point_term_to_add_eV": {"r²SCAN+rVV10": -0.19}}, {"quantity": "saddle's energy from the gas", "definition": "The energy of saddle 2 less that of the reactants apart. It's negative where the saddle lies below the gas's level.", "eV": {"r²SCAN+rVV10": -1.38, "HSE06-D3(BJ)": -0.8, "rev-vdW-DF2": -1.3, "RPBE": -0.66}, "agreement": "The slab's 3 methods with dispersion agree on the sign, and span 0.58 eV, or 42% of r²SCAN+rVV10's value. RPBE, without dispersion, has the same sign as r²SCAN+rVV10.", "zero_point_term_to_add_eV": {"r²SCAN+rVV10": -0.11}}, {"quantity": "reverse barrier, with further reactions", "definition": "The energy of saddle 2 less that of the path's end. It's the largest such rise on the way back from the path's end. It isn't that of the equation as written, since other bonds have changed too (in the path's end, Al2–N114 formed).", "eV": {"r²SCAN+rVV10": 1.25, "HSE06-D3(BJ)": 1.78, "rev-vdW-DF2": 1.15, "RPBE": 1.1}, "agreement": "The slab's 3 methods with dispersion span 0.63 eV, or 50% of r²SCAN+rVV10's value.", "zero_point_term_to_add_eV": {"r²SCAN+rVV10": -0.16}}, {"quantity": "adsorption energy", "definition": "The energy of the path's start less that of the reactants apart. It's negative where the gas binds, before it reacts. Only places near the reacting sites were searched.", "eV": {"r²SCAN+rVV10": -2.71, "HSE06-D3(BJ)": -2.68, "rev-vdW-DF2": -2.55, "RPBE": -1.8}, "agreement": "The slab's 3 methods with dispersion agree on the sign, and span 0.16 eV, or 6% of r²SCAN+rVV10's value. RPBE, without dispersion, has the same sign as r²SCAN+rVV10.", "zero_point_term_to_add_eV": {"r²SCAN+rVV10": 0.08}}, {"quantity": "reaction energy, with further reactions", "definition": "The energy of the path's end less that of the reactants apart. It's negative where the step releases energy. The product is the minimum in which this path ends, and may not be the lowest. It isn't that of the equation as written, since other bonds have changed too (in the path's end, Al2–N114 formed).", "eV": {"r²SCAN+rVV10": -2.63, "HSE06-D3(BJ)": -2.59, "rev-vdW-DF2": -2.45, "RPBE": -1.76}, "agreement": "The slab's 3 methods with dispersion agree on the sign, and span 0.18 eV, or 7% of r²SCAN+rVV10's value. RPBE, without dispersion, has the same sign as r²SCAN+rVV10.", "zero_point_term_to_add_eV": {"r²SCAN+rVV10": 0.05}}, {"quantity": "reaction energy to the lowest product found", "definition": "The same equation's energy, to the lowest product of a separate search over sites and conformers, which a learned potential proposed and DFT relaxed. No path to that product was calculated. This case's series take this value. Its route or site, before it relaxed: NH₂ goes to the N atom and NH₂ to the Al atom. In it Al2 is bonded to N114, N23, N22 and N6; N6 is bonded to N113, Al26, Al27 and Al2; N113 is bonded to H117, H118, N6 and Al10; N114 is bonded to H115, H116 and Al2.", "eV": {"r²SCAN+rVV10": -3.23, "HSE06-D3(BJ)": -3.17, "rev-vdW-DF2": -3.05, "RPBE": -2.42}, "agreement": "The slab's 3 methods with dispersion agree on the sign, and span 0.18 eV, or 6% of r²SCAN+rVV10's value. RPBE, without dispersion, has the same sign as r²SCAN+rVV10."}], "rate_constants": {"about": "log₁₀ of rates in s⁻¹ over one saddle at one site, by harmonic transition-state theory. Each takes its method's energies, and r²SCAN+rVV10's quantum vibrations of the atoms that the zero-point terms cover, with those under 50 cm⁻¹ raised to that. The spread is that of the methods with dispersion. It isn't the whole error, since tunnelling, other paths, anharmonic motion and the other atoms' entropy are left out. None is given where a barrier is too low for the theory, or from a molecule that the method binds by under 3kT. They haven't been checked against measurements, and aren't rates of growth or etching.", "tables": [{"of": "From the path's start over saddle 2. The molecule can desorb instead, so this doesn't rank gases by how readily they react.", "rates": [{"celsius": 1100, "log10_per_second": {"r²SCAN+rVV10": 10.7, "HSE06-D3(BJ)": 8.7, "rev-vdW-DF2": 11.0, "RPBE": 11.4}, "spread_in_decades": 2.3}, {"celsius": 1350, "log10_per_second": {"r²SCAN+rVV10": 11.5, "HSE06-D3(BJ)": 9.7, "rev-vdW-DF2": 11.7, "RPBE": 12.0}, "spread_in_decades": 2.0}, {"celsius": 1600, "log10_per_second": {"r²SCAN+rVV10": 12.0, "HSE06-D3(BJ)": 10.5, "rev-vdW-DF2": 12.2, "RPBE": 12.5}, "spread_in_decades": 1.7}]}]}, "notes": ["Where two minima follow each other on the path, the saddle between them wasn't located. They can differ in conformation or in bonding."], "states": {"about": "All of these are r²SCAN+rVV10's, unless a key names another method. An atom's number is its place in the cell, and a bonded neighbour is any atom within about 1.3 times the sum of the covalent radii, which at a saddle can be a mere contact. Energies count from the surface before the step, with any arriving gas far away. An imaginary wavenumber is from DFT's curvature along a direction that the optimiser's model gave, so its size is a lower limit. Stiff vibrations are the harmonic ones above 1300 cm⁻¹, of the atoms around the reacting bonds alone. Atoms' moments are Hirshfeld's. A slab's gap and edges are those of the whole thin slab at its k-points, surface states and underside included, so they aren't the material's own. Those points omit Γ, so they can overstate even the slab's gap, and serve only to compare states. Where a molecule has no bound empty level, its LUMO is a state of its box. The dipole is the whole cell's, and is positive where its positive end is on top.", "in_order": [{"state": "the surface before the step", "is": "a minimum", "bonded_neighbours_Å": {"Al2": "N6 1.76, N22 1.84, N23 1.84", "N6": "Al2 1.76, Al26 1.83, Al27 1.83"}, "bader_charges_e": {"Al2": 2.43, "N6": -2.42}, "gap_eV": {"r²SCAN+rVV10": 3.45, "HSE06-D3(BJ)": 4.18}, "band_edges_from_the_vacuum_eV": {"r²SCAN+rVV10": {"highest_filled": -5.82, "lowest_empty": -2.37}, "HSE06-D3(BJ)": {"highest_filled": -6.3, "lowest_empty": -2.12}}, "dipole_e_Å": 0.98}, {"state": "the arriving gas", "is": "a molecule of N₂H₄", "lengths_Å": {"N113–N114": 1.43}, "stiff_vibrations_per_cm": [1306, 1338, 1673, 1688, 3439, 3452, 3548, 3554], "bonded_neighbours_Å": {"N113": "H117 1.01, H118 1.02, N114 1.43", "N114": "H115 1.01, H116 1.02, N113 1.43"}, "bader_charges_e": {"N113": -0.69, "N114": -0.69}, "homo_lumo_gap_eV": {"r²SCAN+rVV10": 5.76, "HSE06-D3(BJ)": 6.3}}, {"state": "the path's start", "is": "a minimum", "energy_eV": -2.71, "lengths_Å": {"N113–Al2": 2.95, "N114–N6": 3.3, "N113–N114": 1.49}, "stiff_vibrations_per_cm": [1323, 1434, 1630, 1641, 2691, 2751, 3498, 3518], "bonded_neighbours_Å": {"Al2": "N6 1.79, N22 1.87, N23 1.89, N114 2.08", "N6": "Al2 1.79, Al27 1.82, Al26 1.82", "N113": "H118 1.02, H117 1.06, N114 1.49, Al1 2.08", "N114": "H115 1.02, H116 1.06, N113 1.49, Al2 2.08"}, "bader_charges_e": {"Al2": 2.49, "N6": -2.44, "N113": -0.93, "N114": -0.93, "sum over the atoms from the gas": -0.12}, "gap_eV": {"r²SCAN+rVV10": 3.06, "HSE06-D3(BJ)": 3.78}, "dipole_e_Å": 1.69, "other_bonds_since_the_reactants": "Al1–N113 and Al2–N114 formed"}, {"state": "saddle 1", "is": "a saddle", "energy_eV": -1.56, "lengths_Å": {"N113–Al2": 3.14, "N114–N6": 3.09, "N113–N114": 1.99}, "angles_deg": {"N114–N113–Al2": 37, "N113–N114–N6": 104}, "imaginary_wavenumber_per_cm": 562, "stiff_vibrations_per_cm": [1476, 1504, 3243, 3401, 3545, 3565], "bonded_neighbours_Å": {"Al2": "N6 1.83, N22 1.86, N23 1.89, N114 1.94", "N6": "Al2 1.83, Al27 1.83, Al26 1.84", "N113": "H118 1.01, H117 1.03, Al1 1.95", "N114": "H115 1.01, H116 1.02, Al2 1.94"}, "bader_charges_e": {"Al2": 2.5, "N6": -2.12, "N113": -1.09, "N114": -1.09, "sum over the atoms from the gas": -0.53}, "moments_muB": {"cell": 0.0, "N6": 0.37, "N113": -0.26, "N114": -0.21}, "gap_eV": {"r²SCAN+rVV10": 0.19, "HSE06-D3(BJ)": 0.51}, "dipole_e_Å": 1.59, "other_bonds_since_the_reactants": "Al1–N113 and Al2–N114 formed"}, {"state": "intermediate 1", "is": "a minimum", "energy_eV": -1.93, "lengths_Å": {"N113–Al2": 3.31, "N114–N6": 3.07, "N113–N114": 2.52}, "other_bonds_since_the_reactants": "Al1–N113 and Al2–N114 formed"}, {"state": "intermediate 2", "is": "a minimum", "energy_eV": -1.84, "lengths_Å": {"N113–Al2": 3.7, "N114–N6": 2.77, "N113–N114": 3.15}, "other_bonds_since_the_reactants": "Al1–N113 and Al2–N114 formed"}, {"state": "saddle 2", "is": "a saddle", "energy_eV": -1.38, "lengths_Å": {"N113–Al2": 3.64, "N114–N6": 2.21, "N113–N114": 3.12}, "angles_deg": {"N114–N113–Al2": 31, "N113–N114–N6": 107}, "imaginary_wavenumber_per_cm": 392, "stiff_vibrations_per_cm": [1506, 1543, 3363, 3527, 3598, 3626], "bonded_neighbours_Å": {"Al2": "N22 1.84, N6 1.85, N23 1.85, N114 1.86", "N6": "Al26 1.85, Al27 1.85, Al2 1.85", "N113": "H118 1.01, H117 1.01, Al1 1.83", "N114": "H116 1.01, H115 1.02, Al2 1.86"}, "bader_charges_e": {"Al2": 2.51, "N6": -1.84, "N113": -1.47, "N114": -1.2, "sum over the atoms from the gas": -1.09}, "moments_muB": {"cell": 0.0, "N6": -0.3, "N5": 0.28, "N114": -0.15}, "gap_eV": {"r²SCAN+rVV10": 0.11, "HSE06-D3(BJ)": 0.39}, "dipole_e_Å": 1.18, "other_bonds_since_the_reactants": "Al1–N113 and Al2–N114 formed"}, {"state": "intermediate 3", "is": "a minimum", "energy_eV": -2.65, "lengths_Å": {"N113–Al2": 3.48, "N114–N6": 1.5, "N113–N114": 3.3}, "other_bonds_since_the_reactants": "Al1–N113 and Al2–N114 formed"}, {"state": "saddle 3", "is": "a saddle", "energy_eV": -2.52, "lengths_Å": {"N113–Al2": 2.65, "N114–N6": 1.5, "N113–N114": 3.0}, "angles_deg": {"N114–N113–Al2": 40, "N113–N114–N6": 101}, "imaginary_wavenumber_per_cm": 132, "stiff_vibrations_per_cm": [1567, 1578, 3383, 3467, 3512, 3554], "bonded_neighbours_Å": {"Al2": "N22 1.82, N23 1.89, N6 1.94, N114 1.95", "N6": "N114 1.50, Al27 1.88, Al26 1.90, Al2 1.94", "N113": "H118 1.01, H117 1.02, Al1 1.87", "N114": "H115 1.02, H116 1.02, N6 1.50, Al2 1.95"}, "bader_charges_e": {"Al2": 2.5, "N6": -1.59, "N113": -1.53, "N114": -0.95, "sum over the atoms from the gas": -0.96}, "gap_eV": {"r²SCAN+rVV10": 3.0, "HSE06-D3(BJ)": 3.72}, "dipole_e_Å": 1.33, "other_bonds_since_the_reactants": "Al1–N113 and Al2–N114 formed"}, {"state": "the path's end", "is": "a minimum", "energy_eV": -2.63, "lengths_Å": {"N113–Al2": 2.08, "N114–N6": 1.5, "N113–N114": 2.83}, "stiff_vibrations_per_cm": [1580, 1598, 3350, 3424, 3498, 3529], "bonded_neighbours_Å": {"Al2": "N22 1.86, N6 1.93, N23 1.95, N114 2.07, N113 2.08", "N6": "N114 1.50, Al27 1.89, Al26 1.90, Al2 1.93", "N113": "H118 1.01, H117 1.02, Al1 1.98, Al2 2.08", "N114": "H115 1.02, H116 1.02, N6 1.50, Al2 2.07"}, "bader_charges_e": {"Al2": 2.51, "N6": -1.61, "N113": -1.57, "N114": -0.9, "sum over the atoms from the gas": -0.96}, "gap_eV": {"r²SCAN+rVV10": 3.04, "HSE06-D3(BJ)": 3.76}, "dipole_e_Å": 1.41, "other_bonds_since_the_reactants": "Al1–N113 and Al2–N114 formed"}]}, "structures": {"about": "Positions in Å of the reacting groups and the atoms that hold them, with the vacuum along +z. The slab is periodic in its plane, so two bonded atoms may be printed a cell apart. The minima and saddles are r²SCAN+rVV10's.", "the path's start": "Al1 1.63 2.56 13.67; Al2 4.58 2.56 13.67; N6 4.64 4.35 13.74; N22 3.10 1.85 12.78; N23 6.17 1.86 12.93; Al26 3.10 4.92 12.95; Al27 6.19 4.91 12.96; N113 2.36 1.59 15.36; N114 3.85 1.59 15.35; H115 4.17 1.82 16.29; H116 4.16 0.61 15.10; H117 2.05 0.61 15.11; H118 2.04 1.84 16.29", "saddle 1": "Al1 1.60 2.55 13.72; Al2 4.58 2.48 13.70; N6 4.65 4.31 13.63; N22 3.09 1.85 12.80; N23 6.18 1.86 12.91; Al26 3.07 4.92 12.91; Al27 6.23 4.93 12.94; N113 2.07 1.73 15.43; N114 4.06 1.90 15.48; H115 4.16 2.49 16.30; H116 4.31 0.94 15.70; H117 1.99 0.71 15.37; H118 1.82 2.07 16.36", "saddle 2": "Al1 1.54 2.49 13.83; Al2 4.64 2.45 13.64; N6 4.66 4.31 13.55; N22 3.08 1.86 12.88; N23 6.22 1.85 12.88; Al26 3.05 4.94 12.89; Al27 6.28 4.94 12.92; N113 1.60 2.08 15.61; N114 4.55 3.08 15.39; H115 3.61 3.22 15.78; H116 5.27 3.54 15.93; H117 1.79 1.14 15.95; H118 1.10 2.60 16.31", "saddle 3": "Al1 1.64 2.53 13.82; Al2 4.53 2.37 13.73; N6 4.67 4.30 13.66; N22 3.08 1.84 12.77; N23 6.17 1.87 12.93; Al26 3.03 4.92 12.91; Al27 6.26 4.94 12.87; N113 2.50 1.99 15.38; N114 4.89 3.77 15.05; H115 4.14 4.04 15.67; H116 5.80 4.09 15.39; H117 2.48 0.99 15.56; H118 2.30 2.44 16.27", "the path's end": "Al1 1.70 2.52 13.77; Al2 4.46 2.39 13.84; N6 4.67 4.31 13.67; N22 3.10 1.83 12.71; N23 6.13 1.88 12.97; Al26 3.04 4.93 12.92; Al27 6.25 4.93 12.85; N113 2.94 2.03 15.22; N114 5.01 3.96 15.09; H115 4.34 4.36 15.73; H116 5.95 4.29 15.29; H117 2.90 1.03 15.39; H118 2.91 2.48 16.13"}, "notes_on_the_results": {"doubts": ["At the path's end both halves lie nearest to Al2, for the atoms' sizes. So one hasn't wholly moved to its own site, and the way on to there wasn't calculated.", "By the path's end, Al2–N114 formed too. The equation doesn't show that, and the energies include it.", "Another proposed path, which might be lower, came to nothing in DFT. It reacted in another way first.", "The total spin changes between saddle 1 and intermediate 1. The crossing between the spin states wasn't calculated, and may lie higher or slow the step.", "The total spin changes between intermediate 2 and saddle 2. The crossing between the spin states wasn't calculated, and may lie higher or slow the step.", "The program warned of the electronic state or energy of intermediate 2 (changed order)."]}, "run_times": ["relaxations with the learned potential PET-MAD and D3(BJ) (112 atoms): 51 s on 8 vCPUs (AMD EPYC).", "search for the step's paths with the learned potential PET-MAD and D3(BJ), 2 runs (118 atoms): 3,121 to 6,814 s each on 16 vCPUs (AMD EPYC).", "r²SCAN+rVV10 relaxation in our DFT code, with the learned potential PET-MAD choosing the steps, 5 runs (112 to 118 atoms): 39 to 236 s each on 16 vCPUs (AMD EPYC, Intel Xeon).", "r²SCAN+rVV10 single point in our DFT code, with a search for lower electronic states, 18 runs (112 to 118 atoms): 60 to 945 s each on 16 vCPUs (AMD EPYC, Intel Xeon, Intel Xeon 6975P-C, Intel Xeon Platinum 8124M).", "r²SCAN+rVV10 relaxation of a molecule in our DFT code, with the learned potential PET-MAD choosing the steps (6 atoms): 17 s on 8 vCPUs (AMD EPYC).", "r²SCAN+rVV10 single point of a molecule in our DFT code, with a search for lower electronic states (6 atoms): 16 s on 8 vCPUs (AMD EPYC).", "r²SCAN+rVV10 search for saddles and their ends in our DFT code, with the learned potential PET-MAD choosing the steps, 3 runs (118 atoms): 2,074 to 11,829 s each on 16 vCPUs (AMD EPYC, Intel Xeon).", "search for the lowest product with the learned potential PET-MAD and D3(BJ) (118 atoms): 474 s on 16 vCPUs (AMD EPYC).", "rev-vdW-DF2 single point of a molecule in our DFT code, with a search for lower electronic states (6 atoms): 9 s on 8 vCPUs (AMD EPYC).", "RPBE single point of a molecule in our DFT code, with a search for lower electronic states (6 atoms): 6 s on 8 vCPUs (AMD EPYC).", "HSE06-D3(BJ) single point of a molecule in our DFT code, with a search for lower electronic states (6 atoms): 14 s on 8 vCPUs (AMD EPYC).", "ωB97M-V single point of a molecule in our DFT code, with a search for lower electronic states (6 atoms): 33 s on 8 vCPUs (AMD EPYC).", "rev-vdW-DF2 single point in our DFT code, with a search for lower electronic states, 4 runs (112 to 118 atoms): 43 to 168 s each on 16 vCPUs (AMD EPYC, Intel Xeon, Intel Xeon 6975P-C).", "RPBE single point in our DFT code, with a search for lower electronic states, 4 runs (112 to 118 atoms): 41 to 109 s each on 16 vCPUs (AMD EPYC, Intel Xeon, Intel Xeon 6975P-C).", "HSE06-D3(BJ) single point in our DFT code, with a search for lower electronic states (112 atoms): 19 s on one H200.", "ωB97M-V single point in our DFT code, with a search for lower electronic states (112 atoms): 42 s on one H200.", "HSE06-D3(BJ) single point in our DFT code, with a search for lower electronic states, 3 runs (118 atoms): 16 s each on one H100.", "ωB97M-V single point in our DFT code, with a search for lower electronic states, 3 runs (118 atoms): 35 to 39 s each on one H100.", "r²SCAN+rVV10 force constants by finite differences in our DFT code, 8 runs (112 to 118 atoms): 258 to 4,523 s each on 16 vCPUs (AMD EPYC, AMD EPYC 9755, Intel Xeon).", "r²SCAN+rVV10 force constants by finite differences in our DFT code (6 atoms): 58 s on 8 vCPUs (AMD EPYC).", "rev-vdW-DF2 single points on 5 structures in our DFT code, with a search for lower electronic states (118 atoms): 368 s on 16 vCPUs (AMD EPYC).", "RPBE single points on 5 structures in our DFT code, with a search for lower electronic states (118 atoms): 432 s on 16 vCPUs (AMD EPYC).", "HSE06-D3(BJ) single points on 5 structures in our DFT code, with a search for lower electronic states (118 atoms): 107 s on one H100."]}